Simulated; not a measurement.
{"title": "On ScF₃(100) at its sixfold site, one Sc atom takes 3 HCOO in exchange for the surface's halide", "sort": "ligand exchange", "process": "A model of a step in thermal atomic layer etching. Materials and reagents are varied systematically, so this pair needn't be a known or workable etch.", "surface": "ScF₃(100) at its sixfold site. The reacting atom is one of the top Sc atoms, chosen for its bonds to F. It starts with 6 F as neighbours, of which 1 F is terminal.", "notation": "Each energy is that of its equation's right side less the left, so it's negative where energy is released. What isn't in square brackets is a gas.", "series": [{"series": "On fluorides and fluorinated surfaces, a metal atom takes 3 HCOO in exchange for the surface's halide", "what_changes": "the surface", "here": "ScF₃(100) at its sixfold site"}, {"series": "On ScF₃(100) at its sixfold site, one Sc atom takes 3 of an anionic ligand in exchange for the surface's halide", "what_changes": "the ligand", "here": "HCOO"}, {"series": "On ScF₃(100) at its sixfold site, one Sc atom takes one HCOO after another", "what_changes": "their number", "here": 3}, {"series": "On fluorides and fluorinated surfaces, a metal atom takes as many HCOO as its valence", "what_changes": "the surface", "here": "ScF₃(100) at its sixfold site"}], "method": {"slab": "The slab was cut from the crystal, at r²SCAN+rVV10's lattice, as a stoichiometric and nonpolar one whose ending the learned potential PET-MAD chose. Both its sides were relaxed in r²SCAN+rVV10 before its lowest atoms were held. For this record DFT relaxed all but the 35 held atoms of the slab's 120 (Sc₃₀F₉₀), in a periodic cell of 12.72 by 12.72 Å at 90° (1.62 nm²) that is 32.5 Å high.", "dft": "Plane-wave PAW DFT in our DFT code, with a cutoff of 570 eV (around which the plane waves fade out), the Γ point alone, Gaussian smearing of 0.02 eV and a dipole correction. Each gas is one molecule in a box, at the same cutoff. Structures were converged on r²SCAN+rVV10's own forces, to 0.03 eV/Å unless a doubt says otherwise, by our optimiser, in which a learned potential only chooses the next point. Each energy is then a single point with a search for lower electronic states, magnetic ones included. The values in HSE06-D3(BJ), rev-vdW-DF2, RPBE and ωB97M-V are such single points on r²SCAN+rVV10's structures, and not those methods' own minima or saddles. RPBE has no dispersion term, so can put a state that dispersion binds, as it does a large adsorbed molecule, far too high.", "search": "Each changed surface was searched with the potential PET-MAD-S 1.6, learned from r²SCAN without spin, with D3(BJ) added, in 432 to 672 relaxations from random starts, short hot dynamics, ligands placed anew and hops of anions. Only forms in which every ligand is whole and bonded to the reacting atom, and no other metal atom has moved by over 1.6 Å, were counted. Those counts include a deeper search, from new starts and with more moves of anions, for the surface with 2 HCOO on its Sc atom and 2 F fewer, the surface with 3 HCOO on its Sc atom and 3 F fewer and the surface without its Sc atom and 3 F. The vacancy was also searched without the limit on moves, which gained 0.1 eV at most. Molecules' shapes and spins were searched with the learned potential OrbMol-v2. DFT relaxed the lowest one or few of each, and its own lowest is given. A lower form may exist.", "crystal": "The bulk crystal is ScF₃ in the space group Pm-3m, relaxed in r²SCAN+rVV10, with a 5×5×5 mesh of k-points."}, "known_errors": ["This sort missed our check against the temperatures at which chlorosilanes and TiCl₄ begin to etch fluoride powders, which tests only an order. Over 17 cases, the energy of an atom's whole removal from one flat face in r²SCAN+rVV10 put 28 of 38 like pairs (74%) in the measured order, where the mark was 75% and chance gives 50%. Those cases rest on seven slabs, and no other ligand or sort of surface was tested.", "A search with twice the effort and another seed led DFT to a form of one of the changed surfaces over 0.1 eV lower in 11 of 46 repeated cases (by up to 1.33 eV). Those repeats were made without any deeper search. On halides, slabs with 1.5 to 2.1 times the atoms changed 12 cases' energies by 0.076 eV on average (2.1% of their mean size), and by at most 0.22. VASP, on the same structures and where it found the same total moments, changed 26 cases' energies by 0.035 eV on average (1.3% of their mean size), and by at most 0.18. A finer k-mesh changed 24 cases' energies by 0.007 eV on average (0.2% of their mean size), and by at most 0.08.", "With two or more ligands on the atom, one search alone can miss a far lower form. ", "Molecules and crystals passed our check of the changes between like cases, against measured or tabulated enthalpies, which include the vibrations that these energies lack. r²SCAN+rVV10's mean errors, with their shares of the enthalpies' mean size, were 0.17 eV (5%) for 19 sublimations of halides, 0.10 eV (9%) for 13 gaseous dimers and adducts, 0.31 eV (33%) for 9 gas reactions that each exchange two to four F for Cl (half of it from InF₃ alone) and 0.33 eV (35%) for 4 reactions that form gaseous acetylacetonates. In the first two groups its values mostly lie above the enthalpies. On r²SCAN+rVV10's structures the four shares were 4, 8, 50 and 52% in HSE06-D3(BJ); 11, 10, 39 and 46% in rev-vdW-DF2; 43, 42, 41 and 53% in RPBE; 4, 5, 35 and 24% in ωB97M-V.", "Energies are electronic ones, extrapolated to no smearing, with no zero-point, thermal or entropy terms and no spin–orbit coupling. They hold for this slab and coverage, and the slab's size wasn't varied for this case.", "These are differences between minima. No barrier was calculated, nor any decomposition of the ligands, and each gas is the one written molecule, though some would condense or form larger ones."], "doubts": ["Some of these results are doubtful; see the notes after them."], "values": [{"quantity": "energy to take up the last ligand from its acid", "definition": "[the surface with 2 HCOO on its Sc atom and 2 F fewer] + HCOOH → [the surface with 3 HCOO on its Sc atom and 3 F fewer] + HF", "eV": {"r²SCAN+rVV10": 0.09, "HSE06-D3(BJ)": 0.12, "rev-vdW-DF2": 0.2, "RPBE": 0.69, "ωB97M-V": 0.1}, "agreement": "The 4 methods with dispersion agree on the sign, and span 0.11 eV. RPBE, without dispersion, has the same sign as r²SCAN+rVV10."}, {"quantity": "energy for the atom to leave with its ligands", "definition": "[the surface with 3 HCOO on its Sc atom and 3 F fewer] → [the surface without its Sc atom and 3 F] + Sc(HCOO)₃", "eV": {"r²SCAN+rVV10": 5.02, "HSE06-D3(BJ)": 5.39, "rev-vdW-DF2": 4.59, "RPBE": 3.36, "ωB97M-V": 5.08}, "agreement": "The 4 methods with dispersion agree on the sign, and span 0.80 eV, or 16% of r²SCAN+rVV10's value. RPBE, without dispersion, has the same sign as r²SCAN+rVV10."}, {"quantity": "energy for the atom to leave as its plain halide", "definition": "[the starting surface] → [the surface without its Sc atom and 3 F] + ScF₃", "eV": {"r²SCAN+rVV10": 4.58, "HSE06-D3(BJ)": 5.08, "rev-vdW-DF2": 4.35, "RPBE": 4.2, "ωB97M-V": 4.59}, "agreement": "The 4 methods with dispersion agree on the sign, and span 0.73 eV, or 16% of r²SCAN+rVV10's value. RPBE, without dispersion, has the same sign as r²SCAN+rVV10."}, {"quantity": "energy of the whole removal from this site", "definition": "[the starting surface] + 3 HCOOH → [the surface without its Sc atom and 3 F] + Sc(HCOO)₃ + 3 HF", "eV": {"r²SCAN+rVV10": 4.19, "HSE06-D3(BJ)": 4.71, "rev-vdW-DF2": 4.2, "RPBE": 4.45, "ωB97M-V": 4.17}, "agreement": "The 4 methods with dispersion agree on the sign, and span 0.54 eV, or 13% of r²SCAN+rVV10's value. RPBE, without dispersion, has the same sign as r²SCAN+rVV10."}, {"quantity": "energy of the whole removal from the bulk crystal", "definition": "[one Sc atom's share of the bulk crystal] + 3 HCOOH → Sc(HCOO)₃ + 3 HF", "eV": {"r²SCAN+rVV10": 3.38, "HSE06-D3(BJ)": 3.33, "rev-vdW-DF2": 3.12, "RPBE": 2.73, "ωB97M-V": 3.37}, "agreement": "The 4 methods with dispersion agree on the sign, and span 0.26 eV, or 8% of r²SCAN+rVV10's value. RPBE, without dispersion, has the same sign as r²SCAN+rVV10."}], "notes": ["In the search for the surface with 3 HCOO on its Sc atom and 3 F fewer, the learned potential met a form 0.69 eV below its own lowest, in which a ligand was no longer bonded to the reacting atom, and which DFT didn't calculate. That form was passed over, so the state may be metastable."], "states": {"about": "All of these are r²SCAN+rVV10's, unless a key names another method. An atom's number is its place in the cell, and a bonded neighbour is any atom within about 1.3 times the sum of the covalent radii. A slab's gap and edges are those of the whole thin slab at its k-points, surface states and underside included, so they aren't the material's own. Where a molecule has no bound empty level, its LUMO is a state of its box. The dipole is the whole cell's, and is positive where its positive end is on top. Numbers differ from state to state. Positions are those of the reacting atom, its ligands and their bonded neighbours, or of the atoms around a vacancy, with the vacuum along +z.", "each": [{"state": "the starting surface", "formula": "Sc₃₀F₉₀", "bonded_neighbours_Å": {"Sc30": "F115 1.83, F93 2.07, F106 2.07, F110 2.07, F92 2.07, F90 2.15"}, "bonds_that_tie_it_to_the_surface_Å": {"Sc30": [2.07, 2.07, 2.07, 2.07, 2.15]}, "bader_charges_e": {"Sc30": 2.25}, "gap_eV": {"r²SCAN+rVV10": 5.96, "HSE06-D3(BJ)": 7.66}, "band_edges_from_the_vacuum_eV": {"r²SCAN+rVV10": {"highest_filled": -10.08, "lowest_empty": -4.12}, "HSE06-D3(BJ)": {"highest_filled": -11.18, "lowest_empty": -3.52}}, "dipole_e_Å": 0.01, "positions_Å": "Sc30 0.02 -0.01 16.37; F90 0.09 -0.13 14.22; F92 -1.93 0.63 16.08; F93 -0.62 -1.97 16.28; F106 1.97 -0.67 16.30; F110 0.68 1.93 16.11; F115 -0.08 0.12 18.19"}, {"state": "the surface with 2 HCOO on its Sc atom and 2 F fewer", "formula": "Sc₃₀C₂H₂O₄F₈₈", "other_starts_relaxed_by_dft_lie_higher_by_eV": [0.12, 0.2, 0.21], "bonded_neighbours_Å": {"Sc30": "F92 2.01, F90 2.03, F109 2.05, F93 2.07, O119 2.05, O123 2.07"}, "bonds_that_tie_it_to_the_surface_Å": {"Sc30": [2.01, 2.03, 2.05, 2.07]}, "ligands'_bonds_to_metal_atoms_Å": ["HCOO: O119–Sc30 2.05, O121–Sc27 2.12", "HCOO: O123–Sc30 2.07, O125–Sc23 2.09"], "rise_from_its_starting_place_Å": -0.2, "bader_charges_e": {"Sc30": 2.26, "O119": -1.3, "O121": -1.24, "O123": -1.28, "O125": -1.27, "sum over the ligands": -1.42}, "gap_eV": {"r²SCAN+rVV10": 5.31, "HSE06-D3(BJ)": 6.88}, "dipole_e_Å": 0.89}, {"state": "the surface with 3 HCOO on its Sc atom and 3 F fewer", "formula": "Sc₃₀C₃H₃O₆F₈₇", "other_starts_relaxed_by_dft_lie_higher_by_eV": [0.05, 0.18, 0.26], "bonded_neighbours_Å": {"Sc30": "F92 2.00, F93 2.02, F90 2.03, O118 2.04, O122 2.09, O128 2.16"}, "bonds_that_tie_it_to_the_surface_Å": {"Sc30": [2.0, 2.02, 2.03]}, "ligands'_bonds_to_metal_atoms_Å": ["HCOO: O118–Sc30 2.04, O120–Sc27 2.11", "HCOO: O122–Sc30 2.09, O124–Sc23 2.10", "HCOO: O126–Sc29 2.16, C127–Sc29 2.59, O128–Sc29 2.33, O128–Sc30 2.16"], "rise_from_its_starting_place_Å": -0.17, "bader_charges_e": {"Sc30": 2.25, "O118": -1.3, "O120": -1.25, "O122": -1.28, "O124": -1.27, "O126": -1.22, "O128": -1.29, "sum over the ligands": -2.15}, "gap_eV": {"r²SCAN+rVV10": 5.25, "HSE06-D3(BJ)": 6.78}, "band_edges_from_the_vacuum_eV": {"r²SCAN+rVV10": {"highest_filled": -8.43, "lowest_empty": -3.17}, "HSE06-D3(BJ)": {"highest_filled": -9.38, "lowest_empty": -2.6}}, "dipole_e_Å": 1.01, "positions_Å": "Sc23 -3.79 1.27 15.97; Sc27 4.62 -1.49 15.80; Sc29 1.40 4.02 15.98; Sc30 -0.18 -0.02 16.21; F90 0.33 -0.06 14.24; F92 -1.88 0.75 15.48; F93 -0.85 -1.92 16.13; O118 1.58 -0.78 16.92; C119 2.39 -1.11 17.83; O120 3.60 -1.34 17.63; H121 2.02 -1.20 18.86; O122 -1.08 0.14 18.09; C123 -2.19 0.49 18.58; O124 -3.18 0.89 17.94; H125 -2.28 0.43 19.67; O126 1.41 3.44 18.06; C127 1.00 2.29 17.86; O128 0.69 1.91 16.66; H129 0.89 1.58 18.69"}, {"state": "HCOOH", "formula": "CH₂O₂", "bonded_neighbours_Å": {"H1": "O2 0.97"}, "bader_charges_e": {"H1": 0.59, "O4": -1.21}}, {"state": "HF", "formula": "HF", "bonded_neighbours_Å": {"H1": "F2 0.92"}, "bader_charges_e": {"H1": 0.72, "F2": -0.72}}, {"state": "the surface without its Sc atom and 3 F", "formula": "Sc₂₉F₈₇", "other_starts_relaxed_by_dft_lie_higher_by_eV": [0.13, 0.51, 0.78], "bonded_neighbours_Å": {"F88": "Sc20 1.85", "F90": "Sc23 2.02, Sc24 2.17", "F111": "Sc27 1.95, Sc17 2.05", "Sc27": "F111 1.95, F102 2.03, F103 2.04, F97 2.08, F108 2.09, F96 2.12", "Sc21": "F63 1.96, F104 2.03, F92 2.07, F105 2.10, F107 2.10, F91 2.10", "Sc28": "F110 1.83, F106 2.11, F83 2.11, F103 2.11, F99 2.13, F104 2.16", "Sc24": "F72 1.96, F108 2.04, F98 2.06, F91 2.09, F97 2.09, F90 2.17", "Sc17": "F51 1.96, F81 2.00, F82 2.02, F80 2.03, F73 2.05, F111 2.05"}, "gap_eV": {"r²SCAN+rVV10": 5.52, "HSE06-D3(BJ)": 7.12}, "dipole_e_Å": 1.14, "positions_Å": "Sc17 3.83 -1.26 11.92; Sc21 11.31 -4.97 15.66; Sc24 7.96 -2.74 15.91; Sc27 4.99 -1.30 15.62; Sc28 2.59 -4.58 16.35; F88 0.06 -0.02 14.17; F90 8.70 -0.74 16.27; F111 3.99 -1.08 13.96"}, {"state": "Sc(HCOO)₃", "formula": "ScC₃H₃O₆", "bonded_neighbours_Å": {"Sc1": "O4 2.13, O8 2.13, O10 2.13, O6 2.13, O12 2.13, O2 2.13, C7 2.45, C11 2.45, C3 2.45"}, "bader_charges_e": {"Sc1": 2.14, "O2": -1.24, "O4": -1.24, "O6": -1.24, "O8": -1.24, "O10": -1.24, "O12": -1.24}, "homo_lumo_gap_eV": {"r²SCAN+rVV10": 5.51, "HSE06-D3(BJ)": 7.02}, "positions_Å": "Sc1 8.36 8.94 9.34; O2 8.23 8.99 7.22; C3 6.97 8.85 7.33; O4 6.43 8.77 8.47; H5 6.35 8.82 6.42; O6 10.38 8.28 9.54; C7 9.95 7.12 9.82; O8 8.70 6.89 9.85; H9 10.66 6.31 10.03; O10 7.81 9.69 11.26; C11 8.18 10.84 10.89; O12 8.64 11.02 9.72; H13 8.10 11.69 11.58"}, {"state": "ScF₃", "formula": "ScF₃", "bonded_neighbours_Å": {"Sc1": "F3 1.84, F4 1.84, F2 1.84"}, "bader_charges_e": {"Sc1": 2.16, "F4": -0.72}}]}, "notes_on_the_results": {"doubts": ["In the surface without its Sc atom and 3 F, 3 atoms that lay over 6 Å from the site have moved by over 0.9 Å, so its energy includes a wider rearrangement, and may depend on the cell.", "Against the bulk crystal the vacancy costs 0.81 eV in r²SCAN+rVV10 but 1.38 in HSE06-D3(BJ), so its form may be peculiar to the former."]}, "run_times": ["r²SCAN+rVV10 relaxation in our DFT code, with the learned potential PET-MAD choosing the steps, 19 runs (116 to 129 atoms): 50 to 272 s each on 16 vCPUs (AMD EPYC, Intel Xeon).", "r²SCAN+rVV10 single point in our DFT code, with a search for lower electronic states, 19 runs (116 to 129 atoms): 88 to 318 s each on 16 vCPUs (AMD EPYC, Intel Xeon, Intel Xeon 6975P-C).", "search for low forms with the learned potential PET-MAD and D3(BJ), 9 runs (116 to 129 atoms): 2,162 to 8,216 s each on 16 vCPUs (AMD EPYC, Intel Xeon).", "search for low forms with the learned potential PET-MAD and D3(BJ) (120 atoms): 2,358 s on 32 vCPUs (AMD EPYC).", "rev-vdW-DF2 single point in our DFT code, with a search for lower electronic states, 5 runs (116 to 129 atoms): 53 to 124 s each on 16 vCPUs (AMD EPYC, Intel Xeon 6975P-C).", "RPBE single point in our DFT code, with a search for lower electronic states, 5 runs (116 to 129 atoms): 38 to 118 s each on 16 vCPUs (AMD EPYC, Intel Xeon).", "HSE06-D3(BJ) single point in our DFT code, with a search for lower electronic states, 3 runs (120 to 129 atoms): 20 to 24 s each on one H100.", "ωB97M-V single point in our DFT code, with a search for lower electronic states, 2 runs (116 to 120 atoms): 48 to 54 s each on one H200.", "ωB97M-V single point in our DFT code, with a search for lower electronic states, 2 runs (126 to 129 atoms): 63 to 73 s each on one H100.", "search for a molecule's low forms with the learned potential OrbMol-v2, 4 runs (2 to 13 atoms): 11 to 25 s each on 8 vCPUs (AMD EPYC).", "r²SCAN+rVV10 relaxation of a molecule in our DFT code, with the learned potential OrbMol-v2 choosing the steps, 4 runs (2 to 13 atoms): 12 to 32 s each on 16 vCPUs (AMD EPYC).", "r²SCAN+rVV10 single point of a molecule in our DFT code, with a search for lower electronic states, 3 runs (2 to 5 atoms): 32 to 40 s each on 8 vCPUs (AMD EPYC).", "rev-vdW-DF2 single point of a molecule in our DFT code, with a search for lower electronic states, 3 runs (2 to 5 atoms): 18 to 21 s each on 8 vCPUs (AMD EPYC).", "RPBE single point of a molecule in our DFT code, with a search for lower electronic states, 3 runs (2 to 5 atoms): 9 to 13 s each on 8 vCPUs (AMD EPYC).", "HSE06-D3(BJ) single point of a molecule in our DFT code, with a search for lower electronic states, 3 runs (2 to 5 atoms): 19 to 28 s each on 8 vCPUs (AMD EPYC).", "ωB97M-V single point of a molecule in our DFT code, with a search for lower electronic states, 3 runs (2 to 5 atoms): 60 to 72 s each on 8 vCPUs (AMD EPYC).", "HSE06-D3(BJ) single point in our DFT code, with a search for lower electronic states (116 atoms): 19 s on one H200.", "r²SCAN+rVV10 single point of a molecule in our DFT code, with a search for lower electronic states (13 atoms): 36 s on 16 vCPUs (AMD EPYC).", "rev-vdW-DF2 single point of a molecule in our DFT code, with a search for lower electronic states (13 atoms): 62 s on 16 vCPUs (Intel Xeon).", "RPBE single point of a molecule in our DFT code, with a search for lower electronic states (13 atoms): 39 s on 16 vCPUs (Intel Xeon).", "HSE06-D3(BJ) single point of a molecule in our DFT code, with a search for lower electronic states (13 atoms): 103 s on 16 vCPUs (Intel Xeon).", "ωB97M-V single point of a molecule in our DFT code, with a search for lower electronic states (13 atoms): 149 s on 16 vCPUs (AMD EPYC).", "HSE06-D3(BJ) single point in our DFT code, with a search for lower electronic states (116 atoms): 559 s on 16 vCPUs (Intel Xeon).", "ωB97M-V single point in our DFT code, with a search for lower electronic states (116 atoms): 2,511 s on 16 vCPUs (Intel Xeon).", "r²SCAN+rVV10 single point of the bulk crystal in our DFT code, with a search for lower electronic states (4 atoms): 5 s on 16 vCPUs (AMD EPYC).", "rev-vdW-DF2 single point of the bulk crystal in our DFT code, with a search for lower electronic states (4 atoms): 4 s on 16 vCPUs (AMD EPYC).", "RPBE single point of the bulk crystal in our DFT code, with a search for lower electronic states (4 atoms): 5 s on 16 vCPUs (AMD EPYC).", "HSE06-D3(BJ) single point of the bulk crystal in our DFT code, with a search for lower electronic states (4 atoms): 13 s on one H200.", "ωB97M-V single point of the bulk crystal in our DFT code, with a search for lower electronic states (4 atoms): 16 s on one H200."]}